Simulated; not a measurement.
{"property": "formation energy and charge levels of a defect in a 2D semiconductor or insulator", "host": "monolayer WTe₂ (2H)", "formula": "WTe2", "defect": "Te on a site of W", "symbol": "Te_W", "series": ["Atoms on a site of W, in monolayer WTe₂, with what is put in changing", "Monolayers with Te on the site of a cation, with the host changing"], "method": "Plane-wave PAW DFT in our DFT code, on a free-standing monolayer that repeats only in its plane, with no symmetry and no vibrations. r²SCAN+rVV10 made 93 rough relaxations in a cell of 36 sites at one k-point, from different sites, remade bonds, random moves and net spins, and from the lowest neutral shapes among 120 relaxations in the learned potential PET-MAD and in another. r²SCAN+rVV10 relaxed the lowest few at each charge in the main cell of 108 sites at Γ, and HSE06, which has no dispersion here, relaxed the lowest few of those, and each charge's shape at the next. r²SCAN+rVV10 also tried HSE06's lowest. rev-vdW-DF2 relaxed only r²SCAN+rVV10's lowest, or failing that HSE06's. Each of these three functionals has its own lattice, which is held. Forces were brought under 0.025 eV/Å. The charges from −2 to +2 were tried. The screened hybrid is a single point on HSE06's structure. It is r²SCAN with a share of exact exchange that follows the sheet's calculated screening, from 5% at short range to 100% at long range. Spin–orbit coupling is only in the values that name it, which are single points with any moment along the normal. Each listed charge's lowest state in the main cell was tested by our DFT code's search for lower electronic states. A charged cell is corrected to a lone defect by our own form of the dielectric-slab correction (after Komsa and others, Phys. Rev. X 4, 031044), with r²SCAN+rVV10's static polarisabilities and the far atoms' potentials.", "lab_check_and_known_error": "This kind missed its lab check for levels, sites and ionisation energies, and passed it for the type of doping. The levels were measured by tunnelling in Mo and W dichalcogenides on substrates, while these sheets are free, and are themselves uncertain by 0.1 to 0.35 eV. With spin–orbit shifts added, HSE06's one-electron levels missed 21 measured depths by 0.30 eV on average (14% of the gap, against a mark of 10%), mostly by being shallower, and ordered 87% of clearly different pairs rightly. Its charge transition levels missed 12 by 0.29 eV (15%), the screened hybrid's by 0.27 (14%), and both ordered only 55% rightly. HSE06 had the measured type of doping in 24 of 26 cases, and the site, shape or spin in 10 of 14, some of them measured on thicker crystals, and two hosts' ionisation energies missed by 3% on average. Before doubtful measurements were set aside those were 25 of 29, 10 of 15 and, for three hosts, 6%. No formation energy was checked against a measurement. In r²SCAN+rVV10, and mostly in Mo and W dichalcogenides, a cell about twice as large moved formation energies and levels by 0.02 eV on average (under 1% of the mean energy or gap), though a shallow carrier's can move by 0.2. In that functional VASP repeated 49 formation energies to 0.02 eV on average (0.7% of their mean size), and 99 levels to under 0.01 eV (0.3% of the gap). In 59 cases from across this kind, a search with three times the starts found an HSE06 state that was over 0.1 eV lower (4% of a typical gap) at 10 of 195 charges, by up to 0.85 eV, though at none in a Mo or W dichalcogenide.", "definitions": "A defect counts as named while its guests stay near their sites and no other atom leaves its own by most of a bond. Other defects of the same atoms, such as swaps, weren't searched in full. Charge transition levels are thermodynamic, between the lowest shapes and spins found at each charge, and include the weakly screened energy of charging a sheet in vacuum. Of the band gaps, only the screened hybrid's and G₀W₀'s have that energy too, so a level just beyond another method's edge (a negative depth) can be inside a free sheet's gap. The screened hybrid's depths can be a few tenths of an eV too large, as its gap is mostly wider than G₀W₀'s and lacks spin–orbit coupling. A substrate or a dielectric would narrow the gap, and make donors and acceptors shallower. A carrier spreads over the cell if its mean weight on the outer half of the atoms is over 60% of that on all. A charge that is only such a carrier isn't counted, and a method that doesn't hold a charge has no value for its levels. A defect that is positive at mid-gap acts as a donor, and one that is negative as an acceptor, while a neutral one may still be a deep trap. There two charges are given where a level lies within 0.1 eV, and a neutral defect's spread carrier counts as given up. The screening length is 2π times the in-plane polarisability. One-electron levels are Kohn–Sham eigenvalues above that method's valence band, aligned by the far atoms with no charge correction. They're among the ten bands on either side of the last filled one, less those that spread over the cell. Without spin or spin–orbit coupling each holds two electrons. HSE06's solid reservoirs have r²SCAN+rVV10's cells, which are scaled to its own minimum unless they hold layers, chains or molecules. In a limit that is rich in one of the host's elements, the monolayer sets the other's, and no further compound is considered. A method in which the monolayer is unstable against its elements has no such limits. Heights count from the bent sheet, and nearest atoms are in Å from the defect's middle, with z along the normal. Moments are Hirshfeld's. A small v is a vacancy.", "notes": ["This semiconducting 2H form of WTe₂ is metastable. In r²SCAN+rVV10 the 1T′ monolayer is 0.12 eV lower for each formula unit.", "Te_W(+1) has another spin within 0.05 eV in HSE06, so its spin is undecided.", "Te_W(0) has another spin within 0.05 eV in HSE06, so its spin is undecided.", "Te_W(0) has opposed moments in HSE06, which favours them, so it may be a broken-symmetry stand-in for the true spin state. Its largest moment is 0.5 μB there, and 0.4 in r²SCAN+rVV10.", "In HSE06 the level to the charge +2 lies well inside the valence band, and isn't listed.", "In HSE06 the charge +1 is stable over less than 0.15 eV, which is within the method's error.", "In the screened hybrid the charge -2 is stable over less than 0.15 eV, which is within the method's error."], "host_values": {"lattice_constants_Å": {"HSE06": [3.52], "r²SCAN+rVV10": [3.538], "rev-vdW-DF2": [3.541]}, "bonds_in_HSE06_Å": {"W–Te": [2.71]}, "band_gap_eV": {"HSE06": 1.53, "screened hybrid": 1.9, "r²SCAN+rVV10": 1.18, "rev-vdW-DF2": 1.1, "r²SCAN+rVV10 with spin–orbit coupling": 0.86, "G₀W₀ from r²SCAN, on HSE06's structure": 1.71}, "valence_band_from_the_vacuum_eV": {"HSE06": -5.0, "screened hybrid": -5.2, "r²SCAN+rVV10": -4.88, "rev-vdW-DF2": -4.9, "r²SCAN+rVV10 with spin–orbit coupling": -4.59}, "static_screening_length_in_r²SCAN+rVV10_Å": 61.4, "carriers_trapped_by_the_perfect_sheet": {"about": "In the same cells and methods, the sheet with no defect was searched for a pair of holes or of electrons that traps itself, from joined atoms and broken bonds, and in HSE06 for a single carrier, from a few distortions. A positive depth means that they are lower trapped than in the band, and a negative one that the state is metastable. No barrier to trapping was calculated, and none of this was checked against a measurement.", "states": [{"carriers": "an electron", "structure_in_HSE06": "No bond is made or broken. The largest moment is 0.49 μB, on W.", "transition": "(0/-1)", "below_the_conduction_band_eV": {"HSE06": -0.28, "screened hybrid": -0.08}}]}, "formation_energy_eV_per_formula_unit": {"HSE06": -0.39, "r²SCAN+rVV10": 0.01, "rev-vdW-DF2": 0.06}}, "formation_energy_when_neutral_eV": {"from solid Te (P3_121) and bcc W": {"HSE06": 3.78, "r²SCAN+rVV10": 3.43, "rev-vdW-DF2": 3.26}, "W-rich": {"HSE06": 3.97}, "Te-rich": {"HSE06": 3.39}}, "charge_with_the_Fermi_level_at_mid_gap": {"HSE06": "0", "screened hybrid": "0", "r²SCAN+rVV10": "0", "rev-vdW-DF2": "0"}, "charges_stable_within_the_gap": {"HSE06": [1, 0, -1], "screened hybrid": [1, 0, -1, -2]}, "charge_transition_levels": [{"transition": "(+1/0)", "from_the_vacuum_eV": {"HSE06": -4.87, "screened hybrid": -4.86, "r²SCAN+rVV10": -4.85, "rev-vdW-DF2": -4.93, "r²SCAN+rVV10 with spin–orbit coupling": -4.76}, "above_the_valence_band_eV": {"HSE06": 0.13, "screened hybrid": 0.34, "r²SCAN+rVV10": 0.03, "rev-vdW-DF2": -0.03, "r²SCAN+rVV10 with spin–orbit coupling": -0.17}, "below_the_conduction_band_eV": {"HSE06": 1.4, "screened hybrid": 1.56, "r²SCAN+rVV10": 1.15, "rev-vdW-DF2": 1.13, "r²SCAN+rVV10 with spin–orbit coupling": 1.02}}, {"transition": "(0/-1)", "from_the_vacuum_eV": {"HSE06": -4.09, "screened hybrid": -4.08, "r²SCAN+rVV10": -4.1, "rev-vdW-DF2": -4.12, "r²SCAN+rVV10 with spin–orbit coupling": -4.04}, "above_the_valence_band_eV": {"HSE06": 0.9, "screened hybrid": 1.12, "r²SCAN+rVV10": 0.78, "rev-vdW-DF2": 0.77, "r²SCAN+rVV10 with spin–orbit coupling": 0.55}, "below_the_conduction_band_eV": {"HSE06": 0.62, "screened hybrid": 0.78, "r²SCAN+rVV10": 0.4, "rev-vdW-DF2": 0.32, "r²SCAN+rVV10 with spin–orbit coupling": 0.3}}, {"transition": "(-1/-2)", "from_the_vacuum_eV": {"HSE06": -3.35, "screened hybrid": -3.41, "r²SCAN+rVV10": -3.47, "rev-vdW-DF2": -3.6, "r²SCAN+rVV10 with spin–orbit coupling": -3.49}, "above_the_valence_band_eV": {"HSE06": 1.64, "screened hybrid": 1.79, "r²SCAN+rVV10": 1.41, "rev-vdW-DF2": 1.3, "r²SCAN+rVV10 with spin–orbit coupling": 1.1}, "below_the_conduction_band_eV": {"HSE06": -0.12, "screened hybrid": 0.11, "r²SCAN+rVV10": -0.24, "rev-vdW-DF2": -0.2, "r²SCAN+rVV10 with spin–orbit coupling": -0.25}, "notes_on_the_results": {"caution": ["In HSE06 and the screened hybrid the perfect sheet's own level for trapped electrons is deeper than this one or within 0.2 eV of it, so in this step the defect holds them little better, if at all."]}}], "agreement_of_the_methods": "HSE06, r²SCAN+rVV10 and rev-vdW-DF2 agree on the sign of the formation energy from the elements, and span 0.52 eV, or 14% of the largest. HSE06, screened hybrid, r²SCAN+rVV10 and rev-vdW-DF2 agree on its charge at mid-gap. From the vacuum, the 4 functionals' (+1/0) levels span 0.08 eV, or 5% of HSE06's gap. From the vacuum, the 4 functionals' (0/-1) levels span 0.04 eV, or 3% of HSE06's gap. From the vacuum, the 4 functionals' (-1/-2) levels span 0.25 eV, or 16% of HSE06's gap.", "states": [{"charge": 1, "method": "HSE06", "net_spin_μB": 1, "structure": "One Te lies 0.06 Å along the normal and 0.74 Å sideways from a site of W, with 5 Te at 2.83 (×4) and 3.26 Å and 2 W at 3.01 Å. From it, that site's other neighbours are 1 Te at 3.49 Å.", "largest_moments_μB": ["W 0.30", "W 0.29", "W 0.29", "W 0.29", "Te -0.24", "W 0.08", "W 0.08"], "Bader_charges_e": ["Te +0.27"], "one_electron_levels_in_the_gap_eV": {"HSE06": ["0.08 (×2): up, filled, 54% on Te, 46% on W", "0.62: up, empty, 60% on Te, 40% on W", "1.14: up, empty, 73% on W, 27% on Te", "0.01: down, filled, 82% on Te, 18% on W", "0.74: down, empty, 69% on W, 31% on Te", "0.95: down, empty, 58% on W, 42% on Te", "1.38: down, empty, 68% on W, 32% on Te"], "r²SCAN+rVV10 with spin–orbit coupling": ["0.19 (×2): empty", "0.39: empty", "0.66: empty", "0.79: empty"]}, "charge_correction_eV": 0.66, "nearest_atoms": ["Te 0.00 0.00 -0.06", "Te -2.47 -1.43 -1.65", "Te -0.72 1.96 1.84", "Te -0.71 2.00 -1.93", "Te 1.33 -1.60 1.84", "Te 1.38 -1.61 -1.93", "Te -2.54 -1.47 1.82", "W 1.17 2.77 -0.03", "W 2.99 -0.38 -0.03", "W -2.53 -3.51 0.02", "W -4.31 -0.44 0.02", "W -2.45 2.90 -0.02", "W 1.29 -3.58 -0.02", "Te 2.89 1.67 -1.84", "Te 2.88 1.66 1.79"], "next_states_found": [{"higher_by_eV": {"HSE06": 0.02}, "net_spin_μB": 3, "structure": "One Te lies 0.81 Å sideways from a site of W, with 4 Te at 2.83 Å and 2 W at 2.94 Å. From it, that site's other neighbours are 2 Te at 3.40 Å."}, {"higher_by_eV": {"HSE06": 0.29}, "net_spin_μB": 1, "structure": "One Te lies 0.83 Å sideways from a site of W, with 6 Te at 2.78 (×2) and 3.21 (×4) Å and 2 W at 2.81 Å."}]}, {"charge": 0, "method": "HSE06", "net_spin_μB": 0, "structure": "One Te lies 0.69 Å sideways from a site of W, with 4 Te at 2.83 Å and 2 W at 3.04 Å. From it, that site's other neighbours are 2 Te at 3.36 Å.", "largest_moments_μB": ["W 0.53", "W -0.53", "W -0.22", "W 0.22", "W 0.05", "W -0.05"], "Bader_charges_e": ["Te +0.33"], "one_electron_levels_in_the_gap_eV": {"HSE06": ["0.11: up, filled, 86% on Te, 14% on W", "0.19: up, filled, 56% on W, 43% on Te", "0.96: up, empty, 63% on W, 37% on Te", "1.39: up, empty, 72% on W, 28% on Te", "0.11: down, filled, 86% on Te, 14% on W", "0.19: down, filled, 56% on W, 43% on Te", "0.96: down, empty, 63% on W, 37% on Te", "1.39: down, empty, 72% on W, 28% on Te"], "r²SCAN+rVV10 with spin–orbit coupling": ["0.03 (×2): filled", "0.41 (×2): empty", "0.79 (×2): empty"]}, "nearest_atoms": ["Te 0.00 0.00 0.00", "Te -2.47 -1.42 -1.77", "Te -2.47 -1.42 1.77", "Te 1.39 -1.56 1.91", "Te 1.39 -1.56 -1.91", "Te -0.66 1.98 1.91", "Te -0.66 1.98 -1.91", "W 1.19 2.80 0.00", "W 3.02 -0.37 0.00", "W -2.49 -3.47 0.00", "W -4.25 -0.41 0.00", "W -2.40 2.91 0.00", "W 1.32 -3.53 0.00", "Te 2.92 1.69 1.80", "Te 2.92 1.69 -1.80"], "next_states_found": [{"higher_by_eV": {"HSE06": 0.0}, "net_spin_μB": 2, "structure": "One Te lies 0.67 Å sideways from a site of W, with 4 Te at 2.83 Å and 2 W at 3.04 Å. From it, that site's other neighbours are 2 Te at 3.36 Å."}, {"higher_by_eV": {"HSE06": 0.17}, "net_spin_μB": 0, "structure": "One Te lies 0.71 Å sideways from a site of W, with 6 Te at 2.80 (×2) and 3.17 (×4) Å and 2 W at 2.89 Å."}]}, {"charge": -1, "method": "HSE06", "net_spin_μB": 1, "structure": "One Te lies 0.67 Å sideways from a site of W, with 4 Te at 2.83 Å and 2 W at 3.05 Å. From it, that site's other neighbours are 2 Te at 3.33 Å.", "largest_moments_μB": ["W 0.60", "W 0.59", "W -0.30", "W -0.30", "Te 0.10", "Te 0.10", "W 0.08"], "Bader_charges_e": ["Te +0.34"], "one_electron_levels_in_the_gap_eV": {"HSE06": ["0.10: up, filled, 85% on Te, 15% on W", "0.24: up, filled, 69% on W, 32% on Te", "0.32: up, filled, 53% on Te, 47% on W", "1.47: up, empty, 69% on W, 31% on Te", "0.01: down, filled, 60% on Te, 40% on W", "0.28: down, filled, 86% on Te, 14% on W", "0.38: down, filled, 70% on W, 30% on Te", "1.20: down, empty, 54% on W, 46% on Te", "1.48: down, empty, 71% on W, 29% on Te"], "r²SCAN+rVV10 with spin–orbit coupling": ["0.04 (×2): filled", "0.19 (×2): filled", "0.65: empty"]}, "charge_correction_eV": 0.67, "nearest_atoms": ["Te 0.00 0.00 0.00", "Te -2.44 -1.41 1.77", "Te -2.44 -1.41 -1.77", "Te -0.64 1.98 1.92", "Te -0.64 1.98 -1.92", "Te 1.39 -1.55 1.92", "Te 1.39 -1.55 -1.92", "W 1.19 2.80 0.00", "W 3.03 -0.38 0.00", "W -2.46 -3.46 0.00", "W -4.23 -0.41 0.00", "W -2.38 2.91 0.00", "W 1.34 -3.53 0.00", "Te 2.93 1.69 1.79", "Te 2.93 1.69 -1.79"], "next_states_found": [{"higher_by_eV": {"HSE06": 0.07}, "net_spin_μB": 1, "structure": "One Te lies 0.73 Å sideways from a site of W, with 6 Te at 2.80 (×2) and 3.18 (×4) Å and 2 W at 2.88 Å."}, {"higher_by_eV": {"HSE06": 0.25}, "net_spin_μB": 3, "structure": "One Te lies 0.62 Å sideways from a site of W, with 4 Te at 2.84 Å and 2 W at 3.08 Å. From it, that site's other neighbours are 2 Te at 3.33 Å."}]}, {"charge": -2, "method": "HSE06", "net_spin_μB": 0, "structure": "One Te lies 0.79 Å sideways from a site of W, with 6 Te at 2.81 (×2) and 3.18 (×4) Å and 2 W at 2.84 Å. Of the host's atoms, these have drawn together: W–W from 3.52 to 3.12 Å.", "Bader_charges_e": ["Te +0.25"], "one_electron_levels_in_the_gap_eV": {"HSE06": ["0.17: filled, 62% on W, 38% on Te", "0.31: filled, 86% on Te, 14% on W", "0.47: filled, 64% on W, 36% on Te", "1.49 (×2): empty, 62% on W, 38% on Te"], "r²SCAN+rVV10 with spin–orbit coupling": ["0.05 (×2): filled", "0.25 (×2): filled"]}, "charge_correction_eV": 2.69, "nearest_atoms": ["Te 0.00 0.00 0.00", "Te -1.86 -1.88 1.76", "Te 1.86 -1.88 1.77", "Te 1.86 -1.88 -1.77", "Te -1.86 -1.88 -1.77", "Te 0.00 1.70 2.23", "Te 0.00 1.70 -2.24", "W 1.56 2.38 0.00", "W -1.56 2.38 0.00", "W 1.74 -3.95 0.00", "W -1.75 -3.95 0.00", "W 3.69 -0.96 0.00", "W -3.70 -0.96 0.00", "Te 3.42 1.19 -1.68", "Te 3.42 1.19 1.68", "Te -3.42 1.19 -1.68", "Te -3.43 1.19 1.68"], "next_states_found": [{"higher_by_eV": {"HSE06": 0.21}, "net_spin_μB": 0, "structure": "One Te lies 0.52 Å sideways from a site of W, with 6 Te at 2.83 (×4) and 3.21 (×2) Å and 2 W at 3.17 Å."}, {"higher_by_eV": {"HSE06": 0.41}, "net_spin_μB": 2, "structure": "One Te lies 0.89 Å sideways from a site of W, with 4 Te at 2.85 Å and 2 W at 2.93 Å. From it, that site's other neighbours are 2 Te at 3.47 Å."}]}], "lowest_neutral_shapes_of_the_search": [{"method": "r²SCAN+rVV10, roughly, in the small cell", "above_the_lowest_eV": 0.0, "net_spin_μB": 2, "structure": "One Te lies 0.69 Å sideways from a site of W, with 4 Te at 2.84 Å and 2 W at 3.05 Å. From it, that site's other neighbours are 2 Te at 3.36 Å."}, {"method": "r²SCAN+rVV10, roughly, in the small cell", "above_the_lowest_eV": 0.16, "net_spin_μB": 0, "structure": "One Te lies 0.75 Å sideways from a site of W, with 6 Te at 2.81 (×2), 3.17 (×2) and 3.22 (×2) Å and 2 W at 2.85 and 2.89 Å. Of the host's atoms, these have drawn together: W–W from 3.54 to 3.15 Å."}], "run_times": ["r²SCAN+rVV10 single point in our DFT code (36 atoms): 15 s on 4 vCPUs (AMD EPYC).", "r²SCAN+rVV10 rough relaxations of the search, up to eight in turn, in our DFT code, 21 runs (36 atoms): 56 to 1,231 s each on 4 vCPUs (AMD EPYC, Intel Xeon).", "relaxations with a learned potential, and not DFT (36 atoms): 8 s on one shared H100.", "relaxations with the learned potential PET-MAD, and not DFT (36 atoms): 78 s on 16 vCPUs (AMD EPYC).", "r²SCAN+rVV10 single point in our DFT code, 7 runs (108 atoms): 45 to 280 s each on 16 vCPUs (AMD EPYC, Intel Xeon).", "r²SCAN+rVV10 relaxation in our DFT code, 19 runs (108 atoms): 59 to 524 s each on 16 vCPUs (AMD EPYC, Intel Xeon).", "HSE06 single point in our DFT code (108 atoms): 13 s on one H100.", "HSE06 relaxation in our DFT code, 5 runs (108 atoms): 208 to 1,434 s each on 16 vCPUs (AMD EPYC, Intel Xeon).", "HSE06 relaxation in our DFT code, 15 runs (108 atoms): 15 to 31 s each on one H200.", "HSE06 search for a lower electronic state in our DFT code, 2 runs (108 atoms): 900 to 1,545 s each on 32 vCPUs (AMD EPYC).", "r²SCAN+rVV10 search for a lower electronic state in our DFT code, 6 runs (108 atoms): 278 to 2,195 s each on 16 vCPUs (AMD EPYC, Intel Xeon).", "screened hybrid single point in our DFT code (108 atoms): 33 s on one H200.", "screened hybrid single point with a search for a lower electronic state in our DFT code (108 atoms): 3,952 s on 32 vCPUs (AMD EPYC).", "rev-vdW-DF2 single point in our DFT code (108 atoms): 26 s on 16 vCPUs (AMD EPYC).", "rev-vdW-DF2 relaxation with a search for a lower electronic state in our DFT code, 5 runs (108 atoms): 57 to 435 s each on 16 vCPUs (AMD EPYC, Intel Xeon).", "r²SCAN+rVV10 spin–orbit single point in our DFT code (108 atoms): 17 s on one H200.", "r²SCAN+rVV10 spin–orbit single point with a search for a lower electronic state in our DFT code (108 atoms): 754 s on 32 vCPUs (Intel Xeon).", "HSE06 search for a lower electronic state in our DFT code, 4 runs (108 atoms): 44 to 76 s each on one H200.", "screened hybrid single point with a search for a lower electronic state in our DFT code, 4 runs (108 atoms): 51 to 142 s each on one H200.", "r²SCAN+rVV10 spin–orbit single point with a search for a lower electronic state in our DFT code, 4 runs (108 atoms): 26 to 51 s each on one H200."]}